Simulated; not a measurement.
{"material": "ErAu on 3C-SiC(110)", "family": "contacts to silicon carbide", "design": {"semiconductor": "3C-SiC", "face": "(110)", "contact": "ErAu"}, "name": "ErAu on 3C-SiC(110)", "semiconductor": "3C-SiC", "semiconductor_face": "(110)", "contact": "ErAu", "contact_structure": "relaxed from COD 1510124", "contact_space_group": "Pm-3m", "spin": "none, so any magnetic order is left out", "terminating_element": null, "segregated_element": null, "method": "Periodic cells of alternating semiconductor and contact, each with two interfaces and its own orientation of the contact, which takes the strain. The learned potential PET-MAD chose each cell's endings and arrangement. Our DFT code then relaxed all but the semiconductor's middle in r²SCAN (PAW, 480 eV). A barrier joins r²SCAN's Fermi level to the bulk's HSE06 band edges through the electrostatic potential in that middle, with spin–orbit coupling in the valence edge. It and the interface energy are means of the cell's two interfaces. The interface energy is against the bulk semiconductor and the strained contact, whose strain energy is the learned potential's, at the chemical potentials given, which are in the middle of any range that is left free, and against the pure element for any added atoms. That with no reservoir has each cell at the potentials that favour it least, of those that the two crystals allow. A relaxation has settled once its forces are under 0.12 eV/Å and the next step promises under 0.03 eV, or once they are under 0.35 eV/Å and two steps have gained under 0.03 eV.", "check_against_measurements": {"summary": "This method failed its comparison with measurements on such contacts. Against 8 published barriers of cleanly laid or reacted contacts on bare 6H-SiC, it was 0.39 eV off (root mean square), and 0.18 eV too high on average. Seven more, on oxygen-covered 3C-SiC, were 0.71 eV too low. Over all 15, the difference between two contacts was 0.51 eV off, which is worse than the 0.41 eV of predicting none, and had the right sign in only 12 of 23 pairs that differ by 0.2 eV or more. Most compounds, and interface energies, are unchecked. The calculated gaps are 0.11 to 0.14 eV under the measured ones in Hara's thesis (Kyoto University). So these values are this method's, and aren't known to be a real contact's.", "properties": {}}, "known_limit": "Where our DFT code holds a lanthanide's 4f shell in the core, it uses pslibrary's PAW files with an added f projector. That projector was set by agreement with VASP, so a repeat in VASP isn't wholly independent.", "notes": ["the 4f electrons of Er are held in the core, as for a trivalent atom", "every interface is clean and at 0 K; the search lets the outer 3 to 4 Å of each crystal mix, which for a reactive metal can take up most or all of the contact, as that may be only 11 Å thick", "the search is short and can miss the lowest arrangement, and the barriers have no image lowering or band bending", "the k-mesh is shifted to leave out the zone's centre, so states at a band's very edge aren't sampled; a negative barrier means that the Fermi level lies in the band, and its size is rough", "VASP supplied the band edges' small steps from the k-mesh to the true extrema, and the spin–orbit shift", "the learned potential was given Y in place of Er"], "electron_barrier_eV": 0.74, "hole_barrier_eV": 1.48, "hse06_band_gap_eV": 2.22, "interface_energy_J_per_m2": 2.0, "interface_energy_with_no_reservoir_J_per_m2": 2.03, "values_are": "means over the cells", "cells_without_a_result": 0, "barrier_standard_error_eV": 0.19, "barrier_standard_error_is": "from the 0.27 eV by which such a contact's cells usually scatter", "chemical_potentials_against_the_elements_eV": {"Si": -0.36, "C": -0.36, "Er": -0.97, "Au": -0.97}, "cells": [{"contact_face": "(110)", "contact_strains_percent": [0.5, 0.5], "area_angstrom2": 53.6, "formula": "C57Au18Er18Si58", "electron_barrier_eV": 0.8, "hole_barrier_eV": 1.42, "interface_energy_J_per_m2": 2.04, "rough_electron_barriers_at_the_semiconductors_upper_and_lower_faces_from_the_field_in_its_middle_eV": [1.18, 0.42], "k_mesh": [4, 4, 1], "largest_force_eV_per_angstrom": 0.05, "relaxation_settled": true, "thickest_mixed_layer_angstrom": 0.0, "contact_atoms": 36, "contact_atoms_over_3.6_angstrom_from_the_semiconductors": 24, "structure_from_the_learned_potential": {"lattice_angstrom": [[6.157, 0.0, 0.0], [0.0, 8.707, 0.0], [-2.524, -2.776, 38.644]], "species": ["Au", "Au", "Er", "Er", "Au", "Er", "Er", "Au", "Au", "Au", "Er", "Er", "C", "Si", "C", "Si", "Si", "Si", "C", "C", "C", "Si", "Si", "C", "Si", "C", "Si", "Si", "C", "Si", "Si", "C", "C", "C", "Si", "C", "C", "C", "Si", "Si", "Si", "Si", "C", "Si", "C", "Si", "C", "Si", "C", "Si", "C", "Si", "C", "Si", "C", "Si", "C", "Si", "C", "Si", "C", "Si", "C", "Si", "C", "Si", "C", "Si", "C", "Si", "C", "Si", "C", "Si", "C", "Si", "C", "Si", "C", "Si", "C", "Si", "C", "Si", "C", "Si", "C", "Si", "C", "Si", "C", "Si", "C", "Si", "C", "Si", "C", "Si", "C", "Si", "C", "Si", "C", "Si", "C", "Si", "C", "Si", "C", "Si", "C", "C", "Si", "C", "Si", "C", "Si", "C", "Si", "C", "Si", "Si", "Si", "C", "Si", "C", "C", "Er", "Er", "Au", "Er", "Au", "Au", "Au", "Er", "Er", "Er", "Au", "Au", "Er", "Au", "Er", "Au", "Er", "Au", "Er", "Au", "Er", "Au", "Er", "Au"], "cartesian_positions_angstrom": [[3.873, 0.642, -16.654], [2.363, 3.698, -16.029], [0.708, 0.095, -16.218], [5.465, 3.26, -16.149], [0.397, 5.967, -15.609], [3.52, 6.487, -15.729], [3.078, 1.611, -14.004], [4.437, 4.636, -13.746], [1.758, 7.648, -13.601], [-0.05, 1.32, -13.608], [1.391, 4.631, -13.017], [4.693, 7.278, -12.127], [3.052, 3.162, -11.652], [4.679, 2.18, -11.583], [0.009, 3.286, -11.494], [1.466, 2.142, -11.481], [1.539, 7.058, -11.22], [3.127, 4.404, -10.147], [4.604, 5.548, -10.117], [4.626, 0.933, -10.109], [1.547, 5.49, -10.086], [6.102, 4.447, -10.062], [2.986, 8.653, -9.931], [1.534, 1.108, -9.935], [0.096, 8.644, -9.912], [3.095, 3.287, -8.553], [4.607, 6.51, -8.511], [4.621, 2.163, -8.514], [6.141, 3.295, -8.508], [1.537, 2.236, -8.456], [1.546, 6.502, -8.437], [3.071, 7.598, -8.408], [0.006, 7.581, -8.402], [4.618, 1.096, -6.95], [3.095, 4.343, -6.956], [4.615, 5.442, -6.942], [1.537, 1.109, -6.93], [1.542, 5.409, -6.928], [6.141, 4.347, -6.935], [3.075, 0.012, -6.908], [0.003, 0.007, -6.906], [4.616, 6.527, -5.394], [3.081, 3.266, -5.401], [4.618, 2.181, -5.392], [3.077, 7.619, -5.383], [1.541, 6.523, -5.388], [6.154, 3.266, -5.39], [1.539, 2.184, -5.383], [6.159, 7.617, -5.382], [0.0, 0.0, -3.848], [4.618, 5.442, -3.848], [0.0, 4.354, -3.848], [4.618, 1.088, -3.848], [3.079, 0.0, -3.848], [1.539, 5.442, -3.848], [3.079, 4.354, -3.848], [1.539, 1.088, -3.848], [1.539, 2.177, -2.309], [0.0, 7.619, -2.309], [1.539, 6.531, -2.309], [0.0, 3.265, -2.309], [4.618, 2.177, -2.309], [3.079, 7.619, -2.309], [4.618, 6.531, -2.309], [3.079, 3.265, -2.309], [3.079, 4.354, -0.77], [1.539, 1.088, -0.77], [3.079, 0.0, -0.77], [1.539, 5.442, -0.77], [6.157, 4.354, -0.77], [4.618, 1.088, -0.77], [6.157, 0.0, -0.77], [4.618, 5.442, -0.77], [4.618, 6.531, 0.77], [3.079, 3.265, 0.77], [4.618, 2.177, 0.77], [3.079, 7.619, 0.77], [1.539, 6.531, 0.77], [0.0, 3.265, 0.77], [1.539, 2.177, 0.77], [0.0, 7.619, 0.77], [0.0, 0.0, 2.309], [4.618, 5.442, 2.309], [0.0, 4.354, 2.309], [4.618, 1.088, 2.309], [3.079, 0.0, 2.309], [1.539, 5.442, 2.309], [3.079, 4.354, 2.309], [1.539, 1.088, 2.309], [1.539, 2.177, 3.848], [0.0, 7.619, 3.848], [1.539, 6.531, 3.848], [0.0, 3.265, 3.848], [4.618, 2.177, 3.848], [3.079, 7.619, 3.848], [4.618, 6.531, 3.848], [3.079, 3.265, 3.848], [3.086, 4.349, 5.401], [1.538, 1.084, 5.376], [3.08, -0.002, 5.402], [1.545, 5.437, 5.386], [-0.006, 4.358, 5.385], [4.617, 1.092, 5.399], [-0.004, 0.001, 5.388], [4.614, 5.448, 5.385], [1.535, 2.182, 6.905], [6.152, 7.601, 6.905], [1.546, 6.535, 6.918], [0.003, 3.267, 6.913], [4.632, 2.166, 6.959], [3.082, 7.627, 6.952], [3.076, 3.259, 6.959], [4.604, 6.518, 6.962], [1.553, 1.082, 8.419], [6.129, 4.394, 8.444], [4.604, 5.427, 8.448], [0.07, 8.63, 8.471], [1.509, 5.485, 8.489], [3.067, 4.388, 8.505], [4.664, 1.029, 8.531], [3.091, 8.688, 8.545], [1.324, 6.861, 9.852], [1.505, 2.221, 9.89], [6.152, 3.325, 9.937], [4.677, 2.219, 10.006], [3.09, 3.233, 10.048], [2.896, 7.781, 10.128], [4.493, 6.184, 10.669], [2.561, 0.34, 12.076], [5.534, 0.836, 12.14], [0.561, 3.536, 12.2], [0.794, 6.555, 12.3], [3.506, 3.812, 12.323], [5.462, 5.108, 14.432], [2.474, 5.454, 14.546], [0.022, 8.064, 14.737], [4.29, 2.29, 14.678], [1.251, 2.102, 14.85], [3.065, 8.322, 15.11], [2.33, 1.086, 17.596], [5.422, 1.034, 17.343], [4.313, 6.774, 17.312], [1.257, 6.883, 17.418], [0.19, 3.933, 17.004], [3.25, 3.926, 17.023], [0.15, 8.193, 19.96], [3.232, 7.878, 19.843], [2.22, 5.007, 19.661], [5.381, 5.339, 19.645], [4.762, 2.548, 20.125], [1.667, 2.137, 20.348]]}, "structure_relaxed_in_r2scan": {"lattice_angstrom": [[6.157, 0.0, 0.0], [0.0, 8.707, 0.0], [-2.654, -2.721, 38.27]], "species": ["Au", "Au", "Er", "Er", "Au", "Er", "Er", "Au", "Au", "Au", "Er", "Er", "C", "Si", "C", "Si", "Si", "Si", "C", "C", "C", "Si", "Si", "C", "Si", "C", "Si", "Si", "C", "Si", "Si", "C", "C", "C", "Si", "C", "C", "C", "Si", "Si", "Si", "Si", "C", "Si", "C", "Si", "C", "Si", "C", "Si", "C", "Si", "C", "Si", "C", "Si", "C", "Si", "C", "Si", "C", "Si", "C", "Si", "C", "Si", "C", "Si", "C", "Si", "C", "Si", "C", "Si", "C", "Si", "C", "Si", "C", "Si", "C", "Si", "C", "Si", "C", "Si", "C", "Si", "C", "Si", "C", "Si", "C", "Si", "C", "Si", "C", "Si", "C", "Si", "C", "Si", "C", "Si", "C", "Si", "C", "Si", "C", "Si", "C", "C", "Si", "C", "Si", "C", "Si", "C", "Si", "C", "Si", "Si", "Si", "C", "Si", "C", "C", "Er", "Er", "Au", "Er", "Au", "Au", "Au", "Er", "Er", "Er", "Au", "Au", "Er", "Au", "Er", "Au", "Er", "Au", "Er", "Au", "Er", "Au", "Er", "Au"], "cartesian_positions_angstrom": [[4.045, 0.629, -16.488], [2.429, 3.718, -15.92], [0.882, 0.102, -16.139], [5.556, 3.204, -15.986], [0.38, 5.959, -15.634], [3.539, 6.475, -15.697], [3.054, 1.607, -13.917], [4.437, 4.695, -13.739], [1.893, 7.556, -13.581], [-0.028, 1.238, -13.604], [1.383, 4.628, -13.026], [4.7, 7.237, -12.069], [3.027, 3.162, -11.706], [4.677, 2.179, -11.62], [-0.002, 3.31, -11.52], [1.433, 2.137, -11.493], [1.522, 7.054, -11.23], [3.113, 4.395, -10.159], [4.597, 5.549, -10.126], [4.61, 0.943, -10.126], [1.545, 5.499, -10.081], [6.102, 4.449, -10.069], [2.969, 8.657, -9.945], [1.518, 1.118, -9.945], [0.084, 8.649, -9.925], [3.088, 3.286, -8.557], [4.598, 6.513, -8.511], [4.612, 2.158, -8.517], [6.132, 3.296, -8.512], [1.528, 2.237, -8.462], [1.542, 6.501, -8.439], [3.064, 7.608, -8.414], [-0.002, 7.586, -8.412], [4.614, 1.095, -6.952], [3.091, 4.343, -6.958], [4.61, 5.445, -6.943], [1.533, 1.111, -6.932], [1.536, 5.41, -6.929], [6.134, 4.345, -6.937], [3.07, 0.01, -6.912], [-0.002, 0.003, -6.912], [4.613, 6.528, -5.394], [3.079, 3.265, -5.403], [4.616, 2.178, -5.392], [3.074, 7.621, -5.386], [1.538, 6.523, -5.388], [6.152, 3.266, -5.392], [1.536, 2.182, -5.384], [6.156, 7.618, -5.385], [0.0, 0.0, -3.848], [4.618, 5.442, -3.848], [0.0, 4.354, -3.848], [4.618, 1.088, -3.848], [3.079, 0.0, -3.848], [1.539, 5.442, -3.848], [3.079, 4.354, -3.848], [1.539, 1.088, -3.848], [1.539, 2.177, -2.309], [0.0, 7.619, -2.309], [1.539, 6.531, -2.309], [0.0, 3.265, -2.309], [4.618, 2.177, -2.309], [3.079, 7.619, -2.309], [4.618, 6.531, -2.309], [3.079, 3.265, -2.309], [3.079, 4.354, -0.77], [1.539, 1.088, -0.77], [3.079, 0.0, -0.77], [1.539, 5.442, -0.77], [6.157, 4.354, -0.77], [4.618, 1.088, -0.77], [6.157, 0.0, -0.77], [4.618, 5.442, -0.77], [4.618, 6.531, 0.77], [3.079, 3.265, 0.77], [4.618, 2.177, 0.77], [3.079, 7.619, 0.77], [1.539, 6.531, 0.77], [0.0, 3.265, 0.77], [1.539, 2.177, 0.77], [0.0, 7.619, 0.77], [0.0, 0.0, 2.309], [4.618, 5.442, 2.309], [0.0, 4.354, 2.309], [4.618, 1.088, 2.309], [3.079, 0.0, 2.309], [1.539, 5.442, 2.309], [3.079, 4.354, 2.309], [1.539, 1.088, 2.309], [1.539, 2.177, 3.848], [0.0, 7.619, 3.848], [1.539, 6.531, 3.848], [0.0, 3.265, 3.848], [4.618, 2.177, 3.848], [3.079, 7.619, 3.848], [4.618, 6.531, 3.848], [3.079, 3.265, 3.848], [3.087, 4.351, 5.399], [1.539, 1.087, 5.38], [3.078, -0.002, 5.407], [1.544, 5.437, 5.391], [-0.006, 4.356, 5.39], [4.615, 1.093, 5.404], [-0.003, 0.002, 5.388], [4.616, 5.45, 5.386], [1.53, 2.184, 6.912], [6.155, 7.609, 6.903], [1.546, 6.539, 6.924], [0.002, 3.272, 6.924], [4.631, 2.169, 6.967], [3.08, 7.632, 6.957], [3.071, 3.261, 6.958], [4.606, 6.528, 6.953], [1.553, 1.089, 8.434], [6.131, 4.397, 8.457], [4.6, 5.434, 8.444], [0.067, 8.644, 8.465], [1.503, 5.494, 8.504], [3.059, 4.393, 8.496], [4.66, 1.028, 8.548], [3.09, 8.691, 8.554], [1.28, 6.87, 9.876], [1.518, 2.226, 9.911], [6.156, 3.329, 9.952], [4.674, 2.228, 10.024], [3.099, 3.25, 10.036], [2.881, 7.779, 10.149], [4.42, 6.14, 10.61], [2.512, 0.311, 12.047], [5.462, 0.928, 12.192], [0.471, 3.559, 12.173], [0.694, 6.505, 12.292], [3.416, 3.874, 12.292], [5.421, 5.133, 14.482], [2.422, 5.472, 14.502], [0.112, 8.094, 14.702], [4.279, 2.326, 14.597], [1.254, 2.083, 14.743], [3.179, 8.324, 15.016], [2.356, 1.031, 17.432], [5.404, 1.041, 17.203], [4.368, 6.729, 17.142], [1.311, 6.815, 17.326], [0.236, 3.867, 16.916], [3.267, 3.928, 16.899], [0.198, 8.162, 19.76], [3.312, 7.835, 19.662], [2.297, 4.986, 19.506], [5.418, 5.299, 19.416], [4.75, 2.49, 19.894], [1.701, 2.1, 20.166]]}}, {"contact_face": "(110)", "contact_strains_percent": [6.7, 6.7], "area_angstrom2": 40.2, "formula": "C36Au12Er12Si36", "electron_barrier_eV": 0.68, "hole_barrier_eV": 1.54, "interface_energy_J_per_m2": 1.97, "k_mesh": [6, 4, 1], "largest_force_eV_per_angstrom": 0.037, "relaxation_settled": true, "thickest_mixed_layer_angstrom": 0.0, "contact_atoms": 24, "contact_atoms_over_3.6_angstrom_from_the_semiconductors": 16, "structure_from_the_learned_potential": {"lattice_angstrom": [[3.079, 4.354, 0.0], [-6.157, 4.354, 0.0], [-0.0, -2.2, 33.068]], "species": ["Er", "Au", "Au", "Er", "Er", "Au", "Au", "Er", "C", "C", "Si", "C", "Si", "Si", "Si", "C", "Si", "C", "Si", "C", "Si", "C", "Si", "C", "Si", "C", "Si", "C", "Si", "C", "Si", "C", "Si", "C", "Si", "C", "Si", "C", "Si", "C", "Si", "C", "Si", "C", "Si", "C", "Si", "C", "Si", "C", "Si", "C", "Si", "C", "Si", "C", "Si", "C", "Si", "C", "Si", "C", "Si", "C", "Si", "C", "Si", "C", "C", "Si", "C", "Si", "C", "Si", "Si", "Si", "C", "C", "Si", "C", "Er", "Au", "Au", "Er", "Er", "Au", "Au", "Er", "Er", "Au", "Er", "Au", "Er", "Au", "Er", "Au"], "cartesian_positions_angstrom": [[1.621, 5.294, -13.045], [-4.529, 5.856, -12.934], [-1.872, 3.988, -12.922], [-1.675, 7.225, -12.808], [0.212, 3.128, -10.769], [0.234, 6.154, -10.635], [0.023, 0.127, -10.435], [-3.08, 5.007, -10.284], [-3.084, 7.548, -8.53], [-0.022, 3.252, -8.44], [-1.457, 6.627, -8.434], [-3.059, 3.351, -8.435], [-1.564, 2.263, -8.4], [1.486, 2.198, -8.374], [-3.087, 8.673, -6.979], [1.536, 5.414, -6.957], [-0.009, 4.347, -6.96], [-1.522, 5.463, -6.933], [-3.062, 4.386, -6.914], [-4.631, 5.41, -6.897], [-1.533, 6.543, -5.386], [-3.068, 3.271, -5.387], [-4.627, 6.532, -5.378], [-3.084, 7.615, -5.403], [-1.535, 2.171, -5.393], [-0.004, 3.27, -5.392], [-3.079, 4.354, -3.848], [-1.539, 5.442, -3.848], [-6.157, 4.354, -3.848], [-4.618, 5.442, -3.848], [0.0, 4.354, -3.848], [-1.539, 1.088, -3.848], [-1.539, 6.531, -2.309], [-3.079, 3.265, -2.309], [-4.618, 6.531, -2.309], [-3.079, 7.619, -2.309], [-1.539, 2.177, -2.309], [0.0, 3.265, -2.309], [-3.079, 4.354, -0.77], [-1.539, 5.442, -0.77], [-6.157, 4.354, -0.77], [-4.618, 5.442, -0.77], [0.0, 4.354, -0.77], [-1.539, 1.088, -0.77], [-1.539, 6.531, 0.77], [-3.079, 3.265, 0.77], [-4.618, 6.531, 0.77], [-3.079, 7.619, 0.77], [-1.539, 2.177, 0.77], [0.0, 3.265, 0.77], [-3.079, 4.354, 2.309], [-1.539, 5.442, 2.309], [-6.157, 4.354, 2.309], [-4.618, 5.442, 2.309], [0.0, 4.354, 2.309], [-1.539, 1.088, 2.309], [-1.539, 6.531, 3.848], [-3.079, 3.265, 3.848], [-4.618, 6.531, 3.848], [-3.079, 7.619, 3.848], [-1.539, 2.177, 3.848], [0.0, 3.265, 3.848], [-3.075, 4.347, 5.393], [-1.544, 5.445, 5.391], [-6.151, 4.366, 5.385], [-4.608, 5.447, 5.386], [-0.009, 4.354, 5.379], [-1.545, 1.084, 5.403], [-0.013, 3.233, 6.896], [1.555, 2.208, 6.912], [-3.062, 7.638, 6.93], [-1.55, 6.521, 6.961], [-3.085, 3.237, 6.956], [-1.548, 2.145, 6.979], [-0.047, 4.372, 8.376], [-3.104, 4.435, 8.403], [-1.56, 5.424, 8.441], [-4.598, 5.523, 8.431], [0.079, 0.095, 8.43], [1.536, 5.374, 8.529], [1.545, 2.817, 10.278], [-1.518, 2.28, 10.458], [-4.384, 3.953, 10.632], [-1.323, 5.281, 10.77], [-0.135, 0.68, 12.804], [-3.406, 6.153, 12.92], [0.09, 3.663, 12.929], [-3.0, 3.102, 13.052], [1.59, 3.0, 15.433], [-4.727, 4.209, 15.337], [-1.457, 5.206, 15.216], [-1.314, 1.901, 15.352], [0.081, 0.85, 17.853], [-2.852, 6.255, 17.715], [-3.026, 2.998, 17.634], [-0.103, 4.209, 17.734]]}, "structure_relaxed_in_r2scan": {"lattice_angstrom": [[3.079, 4.354, 0.0], [-6.157, 4.354, 0.0], [-0.001, -2.217, 32.569]], "species": ["Er", "Au", "Au", "Er", "Er", "Au", "Au", "Er", "C", "C", "Si", "C", "Si", "Si", "Si", "C", "Si", "C", "Si", "C", "Si", "C", "Si", "C", "Si", "C", "Si", "C", "Si", "C", "Si", "C", "Si", "C", "Si", "C", "Si", "C", "Si", "C", "Si", "C", "Si", "C", "Si", "C", "Si", "C", "Si", "C", "Si", "C", "Si", "C", "Si", "C", "Si", "C", "Si", "C", "Si", "C", "Si", "C", "Si", "C", "Si", "C", "C", "Si", "C", "Si", "C", "Si", "Si", "Si", "C", "C", "Si", "C", "Er", "Au", "Au", "Er", "Er", "Au", "Au", "Er", "Er", "Au", "Er", "Au", "Er", "Au", "Er", "Au"], "cartesian_positions_angstrom": [[1.654, 5.344, -12.899], [-4.576, 5.876, -12.804], [-1.951, 3.987, -12.766], [-1.678, 7.268, -12.672], [0.159, 3.203, -10.718], [0.274, 6.225, -10.595], [0.073, 0.183, -10.38], [-3.09, 5.066, -10.219], [-3.086, 7.539, -8.538], [-0.024, 3.252, -8.422], [-1.453, 6.644, -8.434], [-3.053, 3.364, -8.458], [-1.56, 2.26, -8.396], [1.478, 2.203, -8.374], [-3.088, 8.671, -6.973], [1.535, 5.414, -6.953], [-0.009, 4.35, -6.947], [-1.519, 5.466, -6.935], [-3.062, 4.389, -6.918], [-4.633, 5.41, -6.9], [-1.532, 6.543, -5.388], [-3.067, 3.272, -5.39], [-4.631, 6.529, -5.38], [-3.086, 7.611, -5.402], [-1.533, 2.172, -5.394], [-0.004, 3.269, -5.385], [-3.079, 4.354, -3.848], [-1.539, 5.442, -3.848], [-6.157, 4.354, -3.848], [-4.618, 5.442, -3.848], [0.0, 4.354, -3.848], [-1.539, 1.088, -3.848], [-1.539, 6.531, -2.309], [-3.079, 3.265, -2.309], [-4.618, 6.531, -2.309], [-3.079, 7.619, -2.309], [-1.539, 2.177, -2.309], [0.0, 3.265, -2.309], [-3.079, 4.354, -0.77], [-1.539, 5.442, -0.77], [-6.157, 4.354, -0.77], [-4.618, 5.442, -0.77], [0.0, 4.354, -0.77], [-1.539, 1.088, -0.77], [-1.539, 6.531, 0.77], [-3.079, 3.265, 0.77], [-4.618, 6.531, 0.77], [-3.079, 7.619, 0.77], [-1.539, 2.177, 0.77], [0.0, 3.265, 0.77], [-3.079, 4.354, 2.309], [-1.539, 5.442, 2.309], [-6.157, 4.354, 2.309], [-4.618, 5.442, 2.309], [0.0, 4.354, 2.309], [-1.539, 1.088, 2.309], [-1.539, 6.531, 3.848], [-3.079, 3.265, 3.848], [-4.618, 6.531, 3.848], [-3.079, 7.619, 3.848], [-1.539, 2.177, 3.848], [0.0, 3.265, 3.848], [-3.072, 4.348, 5.396], [-1.543, 5.446, 5.388], [-6.149, 4.365, 5.391], [-4.606, 5.449, 5.392], [-0.013, 4.351, 5.382], [-1.546, 1.08, 5.404], [-0.015, 3.231, 6.904], [1.556, 2.21, 6.923], [-3.058, 7.641, 6.94], [-1.548, 6.524, 6.953], [-3.083, 3.236, 6.958], [-1.548, 2.14, 6.978], [-0.059, 4.376, 8.382], [-3.101, 4.435, 8.404], [-1.562, 5.426, 8.432], [-4.593, 5.538, 8.466], [0.085, 0.109, 8.442], [1.533, 5.36, 8.545], [1.525, 2.877, 10.238], [-1.466, 2.34, 10.4], [-4.34, 4.033, 10.612], [-1.382, 5.358, 10.73], [-0.136, 0.713, 12.707], [-3.489, 6.143, 12.794], [0.041, 3.674, 12.836], [-2.964, 3.144, 12.925], [1.586, 3.03, 15.262], [-4.707, 4.257, 15.156], [-1.467, 5.247, 15.028], [-1.298, 1.969, 15.157], [0.067, 0.885, 17.582], [-2.835, 6.315, 17.456], [-3.03, 3.032, 17.349], [-0.087, 4.261, 17.459]]}}], "notes_on_the_results": {"notes": ["the search could add or remove atoms at the chemical potentials given, as if from a reservoir, and the interface energy includes what that gained; had the two crystals been their only source, with pure elements left over, the same cells would give 2.03 J/m², or less if those elements reacted in turn"]}, "run_times": ["structure search with the learned potential PET-MAD, 2 runs (96 to 151 atoms): 598 to 731 s each on 16 vCPUs (AMD EPYC).", "r²SCAN relaxation in our DFT code, 2 runs (96 to 151 atoms): 123 to 185 s each on 16 vCPUs (Intel Xeon).", "r²SCAN single point in our DFT code (151 atoms): 953 s on 16 vCPUs (Intel Xeon).", "r²SCAN single point in our DFT code (96 atoms): 61 s on 16 vCPUs (AMD EPYC)."]}